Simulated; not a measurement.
{"material": "Sn on InAlAs₂(001)", "family": "semiconductors under one contact", "design": {"semiconductor": "InAlAs2", "face": "(001)", "contact": "Sn"}, "name": "Sn on InAlAs₂(001)", "semiconductor": "InAlAs2", "semiconductor_face": "(001)", "contact": "Sn", "contact_structure": "white tin", "contact_space_group": "I4_1/amd", "spin": "none, so any magnetic order is left out", "terminating_element": null, "segregated_element": null, "method": "Periodic cells of alternating semiconductor and contact, each with two interfaces and its own orientation of the contact, which takes the strain. The learned potential PET-MAD chose each cell's endings and arrangement. Our DFT code then relaxed all but the semiconductor's middle in r²SCAN (PAW, 480 eV). A barrier joins r²SCAN's Fermi level to the bulk's HSE06 band edges through the electrostatic potential in that middle, with spin–orbit coupling in the valence edge. It and the interface energy are means of the cell's two interfaces. The interface energy is against the bulk semiconductor and the strained contact, whose strain energy is the learned potential's, at the chemical potentials given, which are in the middle of any range that is left free, and against the pure element for any added atoms. That with no reservoir has each cell at the potentials that favour it least, of those that the two crystals allow with the difference between the two mixed elements held as given. A relaxation has settled once its forces are under 0.12 eV/Å and the next step promises under 0.03 eV, or once they are under 0.35 eV/Å and two steps have gained under 0.03 eV.", "check_against_measurements": {"summary": "The calculated electron barriers were compared with 84 published values, for cleanly laid metals and a few silicides on 16 semiconductors, and their difference between two semiconductors under one contact was 0.42 eV off (root mean square), or 0.38 eV without two partly finished cases. Diamond, SiC, GaN and ZnO were then set aside, as their barriers had been 0.6 to 1.2 eV off in separate checks of changing the contact, and on the other eleven it was 0.30 eV off, against 0.58 eV for predicting none, with barriers that were 0.16 eV too low on average, and nearly 0.4 eV on ZnS, ZnTe and CdTe. The difference between two contacts on one III–V crystal was worse than predicting none, and so was that between two nitrides or other such compounds on Si or Ge. On Ge, counting a later comparison, six of the seven contacts that were calculated under 0.35 eV measure 0.49 to 0.60. The ordered alloys, InAs, GaSb, AlSb, AlP, BP, BAs, BeTe, CdSe, the polar faces of CdS, compound contacts on any of these but Si and Ge, hole barriers, interface energies and the effect of changing the face are unchecked.", "properties": {"electron barrier": {"bar": "missed, with an error in a change of 0.42 eV, against a bar of 0.40 and 1.50 for predicting no change, once two partly finished cases are counted", "least_change_taken_as_resolved": "0.45 eV"}}, "failed": {"a barrier's change between two contacts on one III–V crystal": "an error in a change of 0.22 eV, against a bar of 0.40 and 0.17 for predicting no change", "a barrier's change between two nitrides or other such compounds on Si or Ge": "an error in a change of 0.36 eV, against a bar of 0.40 and 0.26 for predicting no change"}}, "notes": ["arsenic's chemical potential is against its layers as r²SCAN relaxed them, which lie much further apart than in grey arsenic", "every interface is clean and at 0 K; the search lets the outer 3 to 4 Å of each crystal mix, which for a reactive metal can take up most or all of the contact, as that may be only 11 Å thick", "the search is short and can miss the lowest arrangement, and the barriers have no image lowering or band bending", "the k-mesh is shifted to leave out the zone's centre, so states at a band's very edge aren't sampled; a negative barrier means that the Fermi level lies in the band, and its size is rough", "VASP supplied the band edges' small steps from the k-mesh to the true extrema, and the spin–orbit shift", "the two mixed elements' chemical potentials differ as the energies of formation of InAs and AlAs do, or as nearly as the contact allows", "InAlAs₂ is an ordered crystal, which stands for the alloy with equal parts"], "caution": "Some of these results are doubtful; see the notes after them.", "electron_barrier_eV": 0.55, "hole_barrier_eV": 0.81, "hse06_band_gap_eV": 1.36, "interface_energy_J_per_m2": 0.45, "interface_energy_with_no_reservoir_J_per_m2": 0.61, "values_are": "means over the cells", "cells_without_a_result": 0, "barrier_standard_error_eV": 0.1, "barrier_standard_error_is": "from the 0.14 eV by which such a contact's cells usually scatter", "chemical_potentials_against_the_elements_eV": {"In": -0.37, "Al": -0.85, "As": -0.37, "Sn": 0.0}, "cells": [{"contact_face": "(110)", "contact_strains_percent": [-0.1, -2.2], "area_angstrom2": 103.6, "formula": "Al24As54In25Sn61", "electron_barrier_eV": 0.57, "hole_barrier_eV": 0.79, "interface_energy_J_per_m2": 0.44, "rough_electron_barriers_at_the_semiconductors_upper_and_lower_faces_from_the_field_in_its_middle_eV": [0.47, 0.66], "k_mesh": [4, 2, 1], "largest_force_eV_per_angstrom": 0.091, "relaxation_settled": true, "thickest_mixed_layer_angstrom": 0.2, "contact_atoms": 61, "contact_atoms_over_3.6_angstrom_from_the_semiconductors": 47, "structure_from_the_learned_potential": {"lattice_angstrom": [[8.311, 0.0, 0.0], [0.0, 12.467, 0.0], [0.327, -1.982, 42.668]], "species": ["Sn", "Sn", "Sn", "Sn", "Sn", "Sn", "Sn", "Sn", "Sn", "In", "Sn", "Sn", "Sn", "Sn", "As", "As", "As", "As", "As", "As", "In", "In", "In", "In", "In", "In", "As", "As", "As", "As", "As", "As", "Al", "Al", "Al", "Al", "Al", "Al", "As", "As", "As", "As", "As", "As", "In", "In", "In", "In", "In", "In", "As", "As", "As", "As", "As", "As", "Al", "Al", "Al", "Al", "Al", "Al", "As", "As", "As", "As", "As", "As", "In", "In", "In", "In", "In", "In", "As", "As", "As", "As", "As", "As", "Al", "Al", "Al", "Al", "Al", "Al", "As", "As", "As", "As", "As", "As", "In", "In", "In", "In", "In", "In", "As", "As", "As", "As", "As", "As", "Al", "Al", "Al", "Al", "Al", "Al", "As", "As", "As", "As", "As", "As", "Sn", "Sn", "Sn", "Sn", "Sn", "Sn", "Sn", "Sn", "Sn", "Sn", "Sn", "Sn", "Sn", "Sn", "Sn", "Sn", "Sn", "Sn", "Sn", "Sn", "Sn", "Sn", "Sn", "Sn", "Sn", "Sn", "Sn", "Sn", "Sn", "Sn", "Sn", "Sn", "Sn", "Sn", "Sn", "Sn", "Sn", "Sn", "Sn", "Sn", "Sn", "Sn", "Sn", "Sn", "Sn", "Sn", "Sn", "Sn"], "cartesian_positions_angstrom": [[1.764, 9.239, -15.537], [5.988, 7.634, -15.575], [2.203, 12.316, -15.823], [6.187, 4.558, -15.744], [6.43, 10.7, -15.7], [1.982, 2.91, -15.534], [6.226, 1.498, -15.626], [2.304, 6.15, -15.675], [-0.141, 12.439, -13.701], [4.062, 4.283, -13.622], [4.23, 8.884, -13.414], [0.084, 7.734, -13.441], [4.111, 11.882, -13.463], [0.031, 4.698, -13.482], [2.083, 4.184, -11.817], [6.196, 4.22, -11.888], [6.202, 0.016, -11.847], [1.963, -0.069, -11.882], [6.328, 8.384, -11.783], [2.156, 8.243, -11.778], [6.224, 2.145, -10.273], [2.065, 2.035, -10.285], [6.295, 10.453, -10.167], [2.137, 6.197, -10.136], [6.201, 6.251, -10.228], [2.023, 10.37, -10.215], [4.149, 10.396, -8.638], [8.302, 6.244, -8.621], [4.143, 2.083, -8.654], [-0.006, 2.081, -8.651], [4.195, 6.238, -8.544], [8.329, 10.402, -8.539], [0.003, 0.034, -7.24], [8.312, 4.158, -7.278], [8.31, 8.301, -7.237], [4.158, 0.008, -7.28], [4.158, 4.136, -7.245], [4.159, 8.34, -7.244], [6.227, 0.005, -5.911], [6.242, 4.146, -5.909], [6.233, 8.314, -5.896], [2.09, 0.009, -5.909], [2.072, 4.151, -5.911], [2.081, 8.312, -5.901], [6.233, 10.389, -4.298], [6.233, 2.078, -4.298], [6.233, 6.233, -4.298], [2.078, 10.389, -4.298], [2.078, 2.078, -4.298], [2.078, 6.233, -4.298], [0.0, 10.389, -2.695], [0.0, 2.078, -2.695], [0.0, 6.233, -2.695], [4.156, 10.389, -2.695], [4.156, 2.078, -2.695], [4.156, 6.233, -2.695], [0.0, 0.0, -1.348], [8.311, 4.156, -1.348], [8.311, 8.311, -1.348], [4.156, 0.0, -1.348], [4.156, 4.156, -1.348], [4.156, 8.311, -1.348], [6.233, 0.0, 0.0], [6.233, 4.156, 0.0], [6.233, 8.311, 0.0], [2.078, 0.0, 0.0], [2.078, 4.156, 0.0], [2.078, 8.311, 0.0], [6.233, 10.389, 1.603], [6.233, 2.078, 1.603], [6.233, 6.233, 1.603], [2.078, 10.389, 1.603], [2.078, 2.078, 1.603], [2.078, 6.233, 1.603], [0.0, 10.389, 3.206], [0.0, 2.078, 3.206], [0.0, 6.233, 3.206], [4.156, 10.389, 3.206], [4.156, 2.078, 3.206], [4.156, 6.233, 3.206], [0.0, 0.0, 4.554], [8.311, 4.156, 4.554], [8.311, 8.311, 4.554], [4.156, 0.0, 4.554], [4.156, 4.156, 4.554], [4.156, 8.311, 4.554], [6.223, -0.007, 5.91], [6.222, 4.15, 5.908], [6.223, 8.306, 5.911], [2.088, -0.005, 5.912], [2.088, 4.15, 5.913], [2.088, 8.302, 5.914], [6.202, 2.072, 7.497], [6.202, 6.226, 7.499], [6.21, 10.383, 7.502], [2.099, 10.383, 7.5], [2.095, 6.224, 7.509], [2.096, 2.072, 7.506], [8.3, 6.217, 9.07], [8.301, 2.073, 9.066], [8.312, 10.381, 9.07], [4.156, 2.067, 9.177], [4.156, 6.219, 9.181], [4.157, 10.38, 9.174], [8.306, 8.296, 10.379], [8.302, 4.143, 10.397], [8.306, 12.464, 10.381], [4.154, 8.301, 10.532], [4.157, 4.141, 10.545], [4.155, 12.456, 10.535], [2.008, 4.143, 11.829], [2.004, 0.013, 11.816], [2.005, 8.266, 11.813], [6.298, 8.288, 11.831], [6.297, 4.138, 11.845], [6.3, 12.452, 11.836], [1.511, 10.371, 13.416], [1.6, 6.204, 13.538], [1.595, 2.078, 13.535], [6.63, 10.368, 13.526], [6.752, 6.228, 13.525], [6.745, 2.049, 13.534], [3.99, 10.378, 14.849], [4.18, 2.072, 14.977], [4.196, 6.214, 14.96], [8.096, 10.377, 16.463], [8.139, 7.244, 16.501], [8.167, 1.024, 16.529], [8.208, 4.129, 16.599], [3.904, 12.389, 16.822], [4.307, 4.154, 16.912], [3.936, 8.356, 16.81], [2.014, 4.149, 18.652], [6.318, 2.591, 18.586], [1.9, 7.208, 18.665], [6.301, 5.77, 18.584], [2.022, 10.387, 18.513], [6.219, 8.861, 18.509], [1.905, 1.098, 18.721], [6.198, 11.989, 18.526], [4.138, 4.082, 20.854], [8.243, 2.596, 20.885], [4.139, 7.201, 20.703], [8.245, 5.631, 20.858], [4.187, 10.319, 20.656], [8.404, 8.799, 20.69], [4.176, 0.984, 20.736], [8.402, 11.903, 20.682], [2.227, 5.727, 22.793], [6.298, 4.13, 23.012], [2.228, 8.845, 22.877], [6.388, 7.25, 22.757], [2.26, 11.955, 22.818], [6.299, 10.352, 22.848], [2.183, 2.611, 22.84], [6.407, 0.996, 22.814], [4.295, 5.765, 24.944], [8.599, 4.066, 25.023], [4.451, 8.802, 24.944], [8.492, 7.147, 24.885], [4.4, 11.956, 24.94], [8.471, 10.316, 24.917], [4.274, 2.525, 24.947], [8.54, 0.918, 24.971]]}, "structure_relaxed_in_r2scan": {"lattice_angstrom": [[8.311, 0.0, 0.0], [0.0, 12.467, 0.0], [0.332, -1.978, 42.745]], "species": ["Sn", "Sn", "Sn", "Sn", "Sn", "Sn", "Sn", "Sn", "Sn", "In", "Sn", "Sn", "Sn", "Sn", "As", "As", "As", "As", "As", "As", "In", "In", "In", "In", "In", "In", "As", "As", "As", "As", "As", "As", "Al", "Al", "Al", "Al", "Al", "Al", "As", "As", "As", "As", "As", "As", "In", "In", "In", "In", "In", "In", "As", "As", "As", "As", "As", "As", "Al", "Al", "Al", "Al", "Al", "Al", "As", "As", "As", "As", "As", "As", "In", "In", "In", "In", "In", "In", "As", "As", "As", "As", "As", "As", "Al", "Al", "Al", "Al", "Al", "Al", "As", "As", "As", "As", "As", "As", "In", "In", "In", "In", "In", "In", "As", "As", "As", "As", "As", "As", "Al", "Al", "Al", "Al", "Al", "Al", "As", "As", "As", "As", "As", "As", "Sn", "Sn", "Sn", "Sn", "Sn", "Sn", "Sn", "Sn", "Sn", "Sn", "Sn", "Sn", "Sn", "Sn", "Sn", "Sn", "Sn", "Sn", "Sn", "Sn", "Sn", "Sn", "Sn", "Sn", "Sn", "Sn", "Sn", "Sn", "Sn", "Sn", "Sn", "Sn", "Sn", "Sn", "Sn", "Sn", "Sn", "Sn", "Sn", "Sn", "Sn", "Sn", "Sn", "Sn", "Sn", "Sn", "Sn", "Sn"], "cartesian_positions_angstrom": [[1.796, 9.201, -15.575], [6.036, 7.715, -15.596], [2.273, 12.301, -15.853], [6.242, 4.611, -15.786], [6.46, 10.748, -15.734], [2.0, 2.891, -15.518], [6.345, 1.552, -15.655], [2.308, 6.117, -15.684], [-0.158, 12.405, -13.7], [4.051, 4.291, -13.653], [4.189, 8.841, -13.424], [0.078, 7.734, -13.438], [4.061, 11.824, -13.445], [0.031, 4.713, -13.461], [2.086, 4.174, -11.8], [6.176, 4.197, -11.901], [6.159, 0.026, -11.854], [1.945, -0.063, -11.851], [6.31, 8.375, -11.781], [2.14, 8.241, -11.744], [6.212, 2.141, -10.264], [2.061, 2.037, -10.265], [6.286, 10.452, -10.185], [2.133, 6.183, -10.128], [6.198, 6.237, -10.24], [2.016, 10.37, -10.204], [4.148, 10.39, -8.638], [8.292, 6.237, -8.621], [4.14, 2.081, -8.639], [-0.016, 2.077, -8.643], [4.196, 6.231, -8.544], [8.312, 10.397, -8.54], [-0.002, 0.026, -7.242], [8.306, 4.156, -7.276], [8.303, 8.294, -7.242], [4.153, -0.001, -7.28], [4.158, 4.135, -7.243], [4.159, 8.335, -7.249], [6.222, 0.004, -5.904], [6.24, 4.147, -5.899], [6.23, 8.313, -5.89], [2.085, 0.007, -5.903], [2.069, 4.154, -5.906], [2.078, 8.312, -5.899], [6.233, 10.389, -4.298], [6.233, 2.078, -4.298], [6.233, 6.233, -4.298], [2.078, 10.389, -4.298], [2.078, 2.078, -4.298], [2.078, 6.233, -4.298], [0.0, 10.389, -2.695], [0.0, 2.078, -2.695], [0.0, 6.233, -2.695], [4.156, 10.389, -2.695], [4.156, 2.078, -2.695], [4.156, 6.233, -2.695], [0.0, 0.0, -1.348], [8.311, 4.156, -1.348], [8.311, 8.311, -1.348], [4.156, 0.0, -1.348], [4.156, 4.156, -1.348], [4.156, 8.311, -1.348], [6.233, 0.0, 0.0], [6.233, 4.156, 0.0], [6.233, 8.311, 0.0], [2.078, 0.0, 0.0], [2.078, 4.156, 0.0], [2.078, 8.311, 0.0], [6.233, 10.389, 1.603], [6.233, 2.078, 1.603], [6.233, 6.233, 1.603], [2.078, 10.389, 1.603], [2.078, 2.078, 1.603], [2.078, 6.233, 1.603], [0.0, 10.389, 3.206], [0.0, 2.078, 3.206], [0.0, 6.233, 3.206], [4.156, 10.389, 3.206], [4.156, 2.078, 3.206], [4.156, 6.233, 3.206], [0.0, 0.0, 4.554], [8.311, 4.156, 4.554], [8.311, 8.311, 4.554], [4.156, 0.0, 4.554], [4.156, 4.156, 4.554], [4.156, 8.311, 4.554], [6.224, -0.005, 5.908], [6.223, 4.151, 5.905], [6.224, 8.308, 5.909], [2.086, -0.004, 5.911], [2.086, 4.151, 5.913], [2.086, 8.305, 5.913], [6.204, 2.074, 7.511], [6.204, 6.227, 7.51], [6.208, 10.384, 7.517], [2.1, 10.384, 7.519], [2.098, 6.227, 7.525], [2.097, 2.071, 7.522], [8.298, 6.217, 9.074], [8.299, 2.073, 9.072], [8.309, 10.381, 9.077], [4.157, 2.068, 9.174], [4.16, 6.222, 9.177], [4.156, 10.381, 9.178], [8.305, 8.296, 10.405], [8.306, 4.143, 10.422], [8.303, 12.463, 10.409], [4.156, 8.301, 10.545], [4.167, 4.143, 10.549], [4.152, 12.459, 10.547], [2.029, 4.15, 11.827], [2.011, 0.023, 11.822], [2.015, 8.268, 11.82], [6.291, 8.288, 11.85], [6.293, 4.13, 11.86], [6.286, 12.463, 11.855], [1.466, 10.377, 13.41], [1.577, 6.207, 13.543], [1.561, 2.095, 13.536], [6.602, 10.375, 13.541], [6.797, 6.217, 13.546], [6.777, 2.051, 13.573], [3.949, 10.388, 14.819], [4.166, 2.076, 14.971], [4.208, 6.206, 14.959], [8.077, 10.395, 16.307], [8.11, 7.28, 16.417], [8.13, 1.024, 16.448], [8.154, 4.147, 16.463], [3.92, 12.395, 16.805], [4.277, 4.145, 16.925], [3.946, 8.359, 16.779], [1.942, 4.154, 18.597], [6.33, 2.627, 18.531], [1.896, 7.196, 18.596], [6.31, 5.753, 18.548], [2.08, 10.382, 18.412], [6.256, 8.874, 18.459], [1.898, 1.102, 18.671], [6.231, 11.985, 18.504], [4.151, 4.072, 20.817], [8.221, 2.581, 20.922], [4.138, 7.194, 20.672], [8.236, 5.645, 20.901], [4.126, 10.316, 20.665], [8.425, 8.806, 20.666], [4.186, 0.972, 20.702], [8.44, 11.892, 20.672], [2.252, 5.753, 22.781], [6.264, 4.147, 23.058], [2.25, 8.87, 22.894], [6.382, 7.266, 22.737], [2.278, 11.977, 22.822], [6.38, 10.361, 22.724], [2.22, 2.636, 22.841], [6.401, 1.0, 22.816], [4.284, 5.778, 25.028], [8.622, 4.037, 25.033], [4.497, 8.81, 24.962], [8.486, 7.14, 24.925], [4.469, 11.941, 24.997], [8.458, 10.274, 24.922], [4.285, 2.495, 25.019], [8.573, 0.863, 25.035]]}}, {"contact_face": "(110)", "contact_strains_percent": [4.4, -0.1], "area_angstrom2": 69.1, "formula": "Al16As36In16Sn39", "electron_barrier_eV": 0.53, "hole_barrier_eV": 0.83, "interface_energy_J_per_m2": 0.45, "rough_electron_barriers_at_the_semiconductors_upper_and_lower_faces_from_the_field_in_its_middle_eV": [0.39, 0.67], "k_mesh": [4, 4, 1], "largest_force_eV_per_angstrom": 0.076, "relaxation_settled": true, "thickest_mixed_layer_angstrom": 0.0, "contact_atoms": 39, "contact_atoms_over_3.6_angstrom_from_the_semiconductors": 30, "structure_from_the_learned_potential": {"lattice_angstrom": [[-8.311, 0.0, 0.0], [-4.156, -8.311, 0.0], [0.871, 2.876, 42.066]], "species": ["Sn", "Sn", "Sn", "Sn", "Sn", "Sn", "Sn", "Sn", "Sn", "As", "As", "As", "As", "In", "In", "In", "In", "As", "As", "As", "As", "Al", "Al", "Al", "Al", "As", "As", "As", "As", "In", "In", "In", "In", "As", "As", "As", "As", "Al", "Al", "Al", "Al", "As", "As", "As", "As", "In", "In", "In", "In", "As", "As", "As", "As", "Al", "Al", "Al", "Al", "As", "As", "As", "As", "In", "In", "In", "In", "As", "As", "As", "As", "Al", "Al", "Al", "Al", "As", "As", "As", "As", "Sn", "Sn", "Sn", "Sn", "Sn", "Sn", "Sn", "Sn", "Sn", "Sn", "Sn", "Sn", "Sn", "Sn", "Sn", "Sn", "Sn", "Sn", "Sn", "Sn", "Sn", "Sn", "Sn", "Sn", "Sn", "Sn", "Sn", "Sn", "Sn", "Sn"], "cartesian_positions_angstrom": [[-10.353, -0.29, -15.863], [-10.447, -4.395, -15.661], [-6.195, -2.291, -15.874], [-6.221, -5.492, -15.581], [-10.517, -7.423, -15.501], [-4.154, -3.581, -13.486], [-4.16, -0.548, -13.54], [-8.298, -0.569, -13.478], [-8.337, -3.573, -13.537], [-2.082, -0.023, -11.84], [-2.073, -4.062, -11.798], [-6.214, -0.095, -11.809], [-6.255, -4.097, -11.862], [-6.231, -6.219, -10.286], [-10.382, -6.226, -10.301], [-6.233, -2.106, -10.132], [-2.074, -2.035, -10.139], [-8.311, -6.226, -8.66], [-4.148, -6.225, -8.665], [-8.31, -2.072, -8.547], [-4.151, -2.071, -8.549], [-8.312, -4.171, -7.25], [-4.149, -4.171, -7.252], [-8.309, -8.282, -7.25], [0.005, 0.03, -7.253], [-10.386, -4.166, -5.904], [-6.23, -4.165, -5.908], [-10.386, -8.3, -5.905], [-6.229, -8.301, -5.907], [-10.389, -6.233, -4.298], [-6.233, -6.233, -4.298], [-6.233, -2.078, -4.298], [-2.078, -2.078, -4.298], [-8.311, -6.233, -2.695], [-4.156, -6.233, -2.695], [-4.156, -2.078, -2.695], [-8.311, -2.078, -2.695], [-8.311, -4.156, -1.348], [-4.156, -4.156, -1.348], [-8.311, -8.311, -1.348], [0.0, 0.0, -1.348], [-10.389, -4.156, 0.0], [-6.233, -4.156, 0.0], [-10.389, -8.311, 0.0], [-6.233, -8.311, 0.0], [-10.389, -6.233, 1.603], [-6.233, -6.233, 1.603], [-6.233, -2.078, 1.603], [-2.078, -2.078, 1.603], [-8.311, -6.233, 3.206], [-4.156, -6.233, 3.206], [-4.156, -2.078, 3.206], [-8.311, -2.078, 3.206], [-8.311, -4.156, 4.554], [-4.156, -4.156, 4.554], [-8.311, -8.311, 4.554], [0.0, 0.0, 4.554], [-10.39, -4.148, 5.905], [-6.235, -4.176, 5.905], [-10.386, -8.318, 5.916], [-6.235, -8.316, 5.92], [-10.392, -6.223, 7.49], [-6.236, -2.102, 7.49], [-2.084, -2.082, 7.516], [-6.239, -6.24, 7.519], [-4.169, -2.151, 9.12], [-8.328, -6.181, 9.121], [-4.144, -6.274, 9.133], [-8.3, -2.058, 9.13], [-4.245, -0.012, 10.349], [-4.128, -4.237, 10.501], [-8.287, -4.095, 10.498], [-0.038, -0.012, 10.517], [-2.215, -0.016, 11.694], [-6.216, -0.019, 11.875], [-6.195, -4.15, 11.89], [-10.347, -4.194, 11.895], [-9.688, -6.278, 13.485], [-5.541, -2.072, 13.489], [-6.701, -6.266, 13.497], [-2.554, -2.076, 13.5], [-0.631, -0.02, 14.672], [-7.014, -1.966, 16.07], [-11.21, -6.371, 16.032], [-2.853, -3.385, 16.338], [-7.029, -4.959, 16.33], [-2.736, 0.0, 16.673], [-5.451, 0.093, 17.816], [-5.158, -6.396, 18.277], [-9.262, -4.93, 18.249], [-5.111, -3.196, 18.211], [-9.286, -1.77, 18.284], [-7.377, -0.177, 20.19], [-7.461, -6.903, 20.209], [-11.442, -5.132, 20.326], [-7.267, -3.525, 20.32], [-3.171, -1.84, 20.318], [-5.44, -1.469, 22.224], [-1.296, 0.205, 22.229], [-9.622, -6.554, 22.332], [-5.422, -4.886, 22.342], [-9.553, -3.157, 22.346], [-7.44, -2.198, 24.358], [-3.348, -0.636, 24.328], [-11.792, -7.341, 24.371], [-7.684, -5.408, 24.354], [-3.381, -3.815, 24.416]]}, "structure_relaxed_in_r2scan": {"lattice_angstrom": [[-8.311, 0.0, 0.0], [-4.156, -8.311, 0.0], [0.919, 2.939, 42.075]], "species": ["Sn", "Sn", "Sn", "Sn", "Sn", "Sn", "Sn", "Sn", "Sn", "As", "As", "As", "As", "In", "In", "In", "In", "As", "As", "As", "As", "Al", "Al", "Al", "Al", "As", "As", "As", "As", "In", "In", "In", "In", "As", "As", "As", "As", "Al", "Al", "Al", "Al", "As", "As", "As", "As", "In", "In", "In", "In", "As", "As", "As", "As", "Al", "Al", "Al", "Al", "As", "As", "As", "As", "In", "In", "In", "In", "As", "As", "As", "As", "Al", "Al", "Al", "Al", "As", "As", "As", "As", "Sn", "Sn", "Sn", "Sn", "Sn", "Sn", "Sn", "Sn", "Sn", "Sn", "Sn", "Sn", "Sn", "Sn", "Sn", "Sn", "Sn", "Sn", "Sn", "Sn", "Sn", "Sn", "Sn", "Sn", "Sn", "Sn", "Sn", "Sn", "Sn", "Sn"], "cartesian_positions_angstrom": [[-10.314, -0.316, -15.908], [-10.454, -4.347, -15.716], [-6.221, -2.294, -15.852], [-6.216, -5.458, -15.54], [-10.481, -7.416, -15.534], [-4.148, -3.608, -13.489], [-4.152, -0.537, -13.543], [-8.305, -0.562, -13.505], [-8.346, -3.568, -13.552], [-2.079, -0.019, -11.825], [-2.07, -4.088, -11.785], [-6.22, -0.071, -11.816], [-6.264, -4.113, -11.86], [-6.238, -6.222, -10.266], [-10.378, -6.232, -10.272], [-6.237, -2.101, -10.162], [-2.072, -2.047, -10.155], [-8.31, -6.232, -8.634], [-4.151, -6.228, -8.65], [-8.308, -2.074, -8.558], [-4.156, -2.074, -8.566], [-8.312, -4.165, -7.252], [-4.148, -4.165, -7.258], [-8.313, -8.298, -7.253], [0.004, 0.019, -7.257], [-10.387, -4.162, -5.896], [-6.229, -4.163, -5.902], [-10.389, -8.301, -5.897], [-6.232, -8.304, -5.9], [-10.389, -6.233, -4.298], [-6.233, -6.233, -4.298], [-6.233, -2.078, -4.298], [-2.078, -2.078, -4.298], [-8.311, -6.233, -2.695], [-4.156, -6.233, -2.695], [-4.156, -2.078, -2.695], [-8.311, -2.078, -2.695], [-8.311, -4.156, -1.348], [-4.156, -4.156, -1.348], [-8.311, -8.311, -1.348], [0.0, 0.0, -1.348], [-10.389, -4.156, 0.0], [-6.233, -4.156, 0.0], [-10.389, -8.311, 0.0], [-6.233, -8.311, 0.0], [-10.389, -6.233, 1.603], [-6.233, -6.233, 1.603], [-6.233, -2.078, 1.603], [-2.078, -2.078, 1.603], [-8.311, -6.233, 3.206], [-4.156, -6.233, 3.206], [-4.156, -2.078, 3.206], [-8.311, -2.078, 3.206], [-8.311, -4.156, 4.554], [-4.156, -4.156, 4.554], [-8.311, -8.311, 4.554], [0.0, 0.0, 4.554], [-10.389, -4.143, 5.896], [-6.234, -4.177, 5.899], [-10.384, -8.315, 5.912], [-6.234, -8.314, 5.915], [-10.38, -6.216, 7.49], [-6.227, -2.104, 7.491], [-2.079, -2.081, 7.52], [-6.23, -6.24, 7.526], [-4.164, -2.153, 9.106], [-8.321, -6.176, 9.108], [-4.13, -6.268, 9.116], [-8.294, -2.055, 9.11], [-4.226, -0.011, 10.334], [-4.114, -4.231, 10.494], [-8.276, -4.092, 10.487], [-0.017, -0.008, 10.495], [-2.192, -0.013, 11.659], [-6.196, -0.023, 11.846], [-6.184, -4.143, 11.863], [-10.332, -4.184, 11.874], [-9.66, -6.279, 13.462], [-5.519, -2.075, 13.488], [-6.672, -6.274, 13.467], [-2.503, -2.056, 13.495], [-0.605, -0.026, 14.796], [-7.039, -2.015, 16.062], [-11.188, -6.358, 16.023], [-2.817, -3.378, 16.362], [-7.04, -5.004, 16.34], [-2.81, 0.056, 16.678], [-5.5, 0.128, 17.892], [-5.2, -6.437, 18.362], [-9.292, -4.89, 18.301], [-5.131, -3.197, 18.198], [-9.312, -1.701, 18.277], [-7.454, -0.175, 20.212], [-7.566, -7.051, 20.179], [-11.45, -5.154, 20.39], [-7.286, -3.505, 20.326], [-3.232, -1.88, 20.28], [-5.466, -1.403, 22.238], [-1.335, 0.339, 22.257], [-9.608, -6.538, 22.349], [-5.446, -4.842, 22.322], [-9.559, -3.158, 22.33], [-7.414, -2.233, 24.383], [-3.344, -0.652, 24.351], [-11.763, -7.416, 24.395], [-7.684, -5.474, 24.407], [-3.394, -3.849, 24.409]]}}], "notes_on_the_results": {"notes": ["in cells 1 and 2 the two interfaces together are rich in the semiconductor's anions, as the search could choose among a face's endings and add atoms; a real contact with fewer to draw on could have another barrier", "the search could add or remove atoms at the chemical potentials given, as if from a reservoir, and the interface energy includes what that gained; had the two crystals been their only source, with pure elements left over or the alloy's proportions shifted, the same cells would give 0.61 J/m², or less if those elements reacted in turn", "in cell 1 the thin contact has sheared, changed its structure or lost its order, as most atoms in its middle have left its crystal's sites, and the interface energy includes what that gained", "along (001) this ordered alloy is a stack of pure planes, and the search tried only three of each face's four endings, so which parent compound's layer meets the contact, and a surplus of up to a plane, may come from that limit or from only a slight preference"]}, "run_times": ["structure search with the learned potential PET-MAD, 2 runs (107 to 164 atoms): 367 to 370 s each on 16 vCPUs (AMD EPYC, Intel Xeon).", "r²SCAN relaxation in our DFT code (164 atoms): 146 s on 60 vCPUs (AMD EPYC).", "r²SCAN single point in our DFT code (164 atoms): 267 s on 60 vCPUs (AMD EPYC).", "r²SCAN relaxation in our DFT code (107 atoms): 121 s on 16 vCPUs (Intel Xeon).", "r²SCAN single point in our DFT code (107 atoms): 236 s on 16 vCPUs (Intel Xeon)."]}